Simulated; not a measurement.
{"formula": "MnS6F2", "space_group": "C2/m", "property": "dielectric response", "method": {"name": "r²SCAN+rVV10 finite displacements for the vibrations and the Born charges, by forces and Berry phases, and HSE06 perturbation theory for the electronic permittivity, at 0 K, in its magnetic order", "program": "dft", "known_error": "In our tests of this method on magnetic insulators in which HSE06 gave a value, most of them with a U, the electronic permittivity was typically 5% from the measured one (12 crystals, whose mean errors reached 10%), and the static one typically 7% (15, many measured at room temperature, whose mean errors reached 21%), but no tested crystal was made of layers or chains."}, "notes": ["Perturbation theory here doesn't take r²SCAN with spin, so the electronic permittivity is HSE06's, on the same structure.", "The indices and the reflectance, at normal incidence, hold well below the gap and above the vibrations, and the polarisability is by Clausius and Mossotti's relation. A single permittivity is a mean over directions, and the single index and the reflectance follow from the mean electronic permittivity. The principal indices are listed lowest first, and the birefringence is their spread.", "Tensors have x along a and y in the plane of a and b, and a Born tensor is that of the atom at its site's listed position, with a row for each direction of the field. An element's sites are numbered in the structure's order.", "The listed frequencies are harmonic, at Γ and transverse, with each degenerate set given once. Stability away from Γ wasn't calculated.", "The remaining notes are on the crystal's structure and ground state.", "Without a U, the gap in r²SCAN+rVV10 of a compound with moments on an open d shell can be several times too narrow.", "r²SCAN+rVV10 can choose the wrong magnetic order, or give one to a crystal that really has none."], "structure": {"cell": {"a": 8.962, "b": 10.478, "c": 3.545, "beta": 89.74}, "sites": [["Mn", "2a", 0, 0, 0], ["S", "4i", 0.2938, 0, 0.8662], ["S", "8j", 0.1039, 0.3435, 0.8789], ["F", "4h", 0, 0.1163, 0.5]], "relaxed_in": "r²SCAN+rVV10", "starting_structure": "a calculated one from the Alexandria database"}, "values": {"static_permittivity": 7.06, "electronic_permittivity": 4.16, "ionic_permittivity": 2.9, "refractive_index": 2.04, "principal_refractive_indices": [1.907, 2.064, 2.142], "birefringence": 0.235, "reflectance_below_the_gap": 0.117, "electronic_polarisability_Å3_per_formula_unit": 20.4, "static_permittivity_tensor": [[7.85, 0, 0.59], [0, 6.9, 0], [0.59, 0, 6.42]], "electronic_permittivity_tensor": [[4.59, 0, 0.05], [0, 4.26, 0], [0.05, 0, 3.64]], "born_charges_e": [{"site": "Mn", "mean": 2.85, "tensor": [[3.12, 0, -0.04], [0, 2.55, 0], [0.1, 0, 2.86]]}, {"site": "S1", "mean": -0.16, "tensor": [[-0.64, 0, -0.2], [0, 0.06, 0], [0.08, 0, 0.09]]}, {"site": "S2", "mean": 0.18, "tensor": [[0.15, 0.23, 0.17], [0.3, 0.25, 0], [0.02, 0.22, 0.13]]}, {"site": "F", "mean": -1.61, "tensor": [[-1.23, 0, -0.11], [0, -1.84, 0], [-0.18, 0, -1.77]]}], "infrared_active_frequencies_cm-1": [63, 102, 123, 179, 202, 229, 232, 250, 293, 338, 433, 473], "permittivity_that_each_adds": [0.0, 0.13, 0.1, 0.99, 0.03, 0.01, 0.88, 0.7, 0.03, 0.02, 0.01, 0.0], "other_optical_frequencies_cm-1": [30, 86, 125, 126, 140, 195, 212, 294, 379, 410, 423, 489], "highest_polar_longitudinal_frequency_cm-1": 473}, "ground_state": {"method": "r²SCAN+rVV10", "program": "dft", "energy_above_hull_meV_per_atom": 194, "magnetic_order": "antiferromagnetic"}, "notes_on_the_results": {"notes": ["Light that passes straight through the layers has indices of 1.907 and 2.142, which differ by 0.235.", "For a field straight across the layers the static permittivity is 6.90. Of the 2.90 that the ions add to the mean permittivity, 0.99 comes from the vibration at 179 cm⁻¹ (kinetic energy 66% F and 33% Mn), 0.88 from that at 232 cm⁻¹ (66% F and 32% Mn) and 0.70 from that at 250 cm⁻¹ (61% F and 37% Mn). The lowest vibration that adds 0.1 or more is at 102 cm⁻¹ (43% Mn, 33% S and 25% F), and adds 0.13. The polar vibrations' mean frequency, weighted by what each adds and taken over inverse squares, is 192 cm⁻¹.", "The lowest optical vibration's kinetic energy is 57% S and 43% F, and the highest one's 100% S.", "The structure's symmetry forbids piezoelectricity.", "For comparison, the crystal was relaxed again and calculated wholly in PBEsol, with a U of 3.9 eV on Mn, without dispersion forces. Its volume there is 0.7% larger. Its gap on the k-mesh is then 1.37 eV. That gives a mean electronic permittivity of 4.91 and a static one of 8.30, with the lowest vibration at 38 cm⁻¹. That relaxation, and any run in PBEsol with phonons or Berry phases, count in this record's times, but not in its values."]}, "run_times": {"this_property": ["r²SCAN+rVV10 finite-difference Γ-point phonons with their ground state (18 atoms, 45 k-points, spin-polarised): 4.2 min on 16 vCPUs (Intel Xeon).", "r²SCAN+rVV10 single point with Berry-phase polarisation, 17 runs (18 atoms, 100 k-points, spin-polarised): 12 to 61 s each on 16 vCPUs, summing to 11 min.", "HSE06 single point (18 atoms, 16 k-points, spin-polarised): 22 s on 16 vCPUs (Intel Xeon).", "HSE06 DFPT permittivity and Born charges with their ground state (18 atoms, 16 k-points, further k-points of its own for the field's response, spin-polarised): 4.1 min on 32 vCPUs (Intel Xeon).", "PBEsol+U single point (18 atoms, 32 k-points, spin-polarised): 8 s on 4 vCPUs (AMD EPYC).", "PBEsol+U relaxation, 2 runs (18 atoms, spin-polarised): 11 s (32 k-points, 11 steps) and 12 s (144 k-points, 2 steps) on 16 vCPUs (AMD EPYC).", "PBEsol+U single point with band energies, 3 runs (18 atoms, 144 k-points, spin-polarised): from 8 s (bands at 10 k-points) to 21 s (bands at 77 k-points) on 16 vCPUs (AMD EPYC), summing to 43 s.", "PBEsol+U DFPT Γ-point phonons, permittivity and Born charges with their ground state (18 atoms, 45 k-points, further k-points of its own for the field's response, spin-polarised): 97 s on 16 vCPUs (AMD EPYC).", "Together these used 7.1 vCPU-hours."]}}